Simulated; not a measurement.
{"formula": "Pr2RhNpO8", "space_group": "P-1", "property": "refractive index and optical absorption", "method": {"name": "r²SCAN by independent particles, moved to HSE06's gap, without excitons, local fields, phonons or spin–orbit coupling", "program": "our DFT code", "known_error": "We have no test on magnets or with 4f electrons held in the core, and in our tests on 54 other crystals with direct gaps over 1.2 eV, it missed the refractive index measured below the gap by 3% on average."}, "notes": ["Spin–orbit coupling, which is left out, splits a partly filled f shell, and may change the gap and this spectrum markedly.", "The onsets share the error of HSE06's gap. We have no test on such magnets, and in our tests on four magnetic dioxides of actinides HSE06 missed the measured gap by 0.3 eV on average.", "Coordinates of k are in the reciprocal axes of the conventional cell.", "The remaining notes are on the crystal's structure and ground state.", "Pr is calculated as trivalent, with its 4f electrons held in the core, so their moment and levels are left out. Its PAW file is pslibrary's, regenerated with an added f projector that was set by agreement with VASP.", "Pr's filled 4f level can really lie above the anions' bands, and narrow the gap greatly.", "A partly filled 5f shell has several states in r²SCAN, and a calculation can end in one that is up to 0.1 eV per atom above the lowest, with another gap and another ranking of the magnetic orders.", "The ground state's moments on neptunium are the spins alone, without the orbital moments that spin–orbit coupling brings. The real moments on neptunium, and their order, may be quite different, or they may vanish.", "r²SCAN puts the filled 5f levels of neptunium too high and the empty ones too low, so the real gap may be much wider than r²SCAN's, as it was by 1.5 to 2 eV in our tests of three dioxides.", "r²SCAN can choose the wrong magnetic order, or give one to a crystal that really has none."], "caution": "Some of these results are doubtful; see the notes after them.", "structure": {"cell": {"a": 5.206, "b": 6.049, "c": 6.246, "alpha": 74.87, "beta": 75.25, "gamma": 70.91}, "sites": [["Pr", "2i", 0.389, 0.3473, 0.8283], ["Rh", "1a", 0, 0, 0], ["Np", "1b", 0, 0, 0.5], ["O", "2i", 0.209, 0.6607, 0.0346], ["O", "2i", 0.224, 0.0797, 0.694], ["O", "2i", 0.248, 0.6765, 0.5219], ["O", "2i", 0.2512, 0.0638, 0.1662]], "relaxed_in": "r²SCAN", "starting_structure": "a calculated one from the Alexandria database"}, "values": {"refractive_index_at_long_wavelengths": 2.33, "electronic_permittivity": 5.42, "refractive_index_at_589_nm": 2.25, "refractive_index_at_589_nm_by_polarisation": {"at 32° from a": 1.93, "at 48° from b": 2.21, "at 8° from c": 2.55}, "birefringence_at_long_wavelengths": 0.334, "birefringence_at_589_nm": 0.621, "abbe_number": null, "onset_of_direct_absorption_at_1_per_μm_eV": 1.69, "onset_above_band_gap_eV": 0.05, "onset_of_direct_absorption_at_10_per_μm_eV": 3.01, "direct_absorption_at_589_nm_per_μm": 1.6, "efficiency_of_an_ideal_solar_cell_0.5_μm_thick_by_direct_absorption_percent": 23.1}, "ground_state": {"method": "r²SCAN", "program": "our DFT code", "energy_above_hull_meV_per_atom": 4, "magnetic_order_without_4f_moments": "ferrimagnetic"}, "repeats": [{"of": "an absorption spectrum", "report": ["Where the record gives no value, any figure that this repeat has for it isn't a value either.", "Optical spectrum by independent particles, in VASP with r²SCAN, on the structure that r²SCAN relaxed in our DFT code, without excitons, local fields, phonons or spin–orbit coupling. It takes from our DFT code what the highest bands add to ε₁.", "On its dense k-mesh VASP gives no insulator's spectrum, which happens where it finds the bands partly filled."]}], "notes_on_the_results": {"notes": ["Every transition is moved up by 1.32 eV, which makes the least direct gap 1.69 eV, as in HSE06. The band gap in HSE06 is 1.63 eV, and without phonons nothing is absorbed between the two.", "The transition across r²SCAN's least direct gap, at the zone-boundary point k = (0, 0.5, 0.5), is forbidden or nearly so: its Kane energy 2|p|²/m is under 0.01 eV. No transition at that point up to 3.0 eV higher has a mean Kane energy of 1 eV.", "Some polarisation reaches 1 per μm at 1.69 eV, and each has done so by 2.06 eV. But they don't all reach it at once until 2.95 eV.", "Up to 9 eV, the mean ε₂, smoothed by 0.1 eV, has 5 peaks, of which the lowest in energy and the most prominent are 1.8 at 1.8 eV, 4.4 at 3.3 eV, 2.8 at 4.9 eV and 4.9 at 7.2 eV.", "Light of 589 nm lies above the direct gap, so the index there is the real part of a complex one, which we haven't tested and which can change fast with the wavelength. The mean index rises by 0.1764 from 656 to 486 nm, for an Abbe number of 7.1, which doesn't count, since the crystal absorbs at or near those wavelengths.", "Sunlight (AM1.5G) offers 24.5 mA/cm² above the band gap of 1.63 eV, of which a film 500 nm thick on a mirror, with no reflection at its front, absorbs 18.8 by direct transitions. With only the radiative loss of a perfect absorber with that gap, a film's efficiency would be 23.1%. That is as uncertain as the absorption near the edge.", "The shift exceeds the gap that it corrects, so the strength of the absorption near the edge is uncertain. Where that absorption is strong, the index is uncertain too, even at long wavelengths. In a magnet one shift for all transitions is crude, and those within an ion's own shell, which colour many such crystals, are missing. With Np, spin–orbit coupling could lower the edge by anything from almost nothing to about 1.2 eV, and no value from this spectrum is corrected for that. If p, d or f levels of Np form a band edge, spin–orbit coupling mixes them, which can brighten a weak or forbidden transition, though not one that parity forbids, and can shrink the spread between polarisations. The 4f electrons of Pr are held in the core, so every transition from or to them is missing, and the real crystal can absorb light below these onsets. r²SCAN misplaces the f levels of Np, so the transitions from or to them are unreliable.", "HSE06 can hold up moments and open a false gap in a compound of a 4d or 5d metal that is really a metal, as many ruthenates and molybdates are.", "The remaining notes are on the crystal's structure and ground state.", "The ground state leaves out spin–orbit coupling, which is strong on Rh, and can change or remove the moments, and with them the order and any gap."]}, "run_times": {"this_property": ["Our DFT code, HSE06 single point with band energies, 2 runs (12 atoms, 48 k-points, bands at 5 k-points, spin-polarised): 3.0 to 3.5 min each on 16 vCPUs (Intel Xeon).", "Our DFT code, PBEsol+U single point, 3 runs (12 atoms, 18 k-points, spin-polarised): 13 to 67 s each on 4 vCPUs (Intel Xeon), summing to 2.0 min.", "Our DFT code, PBEsol+U search for the lowest filling of the orbitals (12 atoms, 18 k-points, spin-polarised, light settings): 75 s on 4 vCPUs (Intel Xeon).", "Our DFT code, r²SCAN single point with independent-particle optics, 2 runs (12 atoms, 252 k-points, spin-polarised): 89 s (1 k-point for the optics, 42 empty bands) and 8.8 min (65 empty bands, k·p interpolation between the k-points) on 16 vCPUs (Intel Xeon).", "Together these used 4.7 vCPU-hours."]}}